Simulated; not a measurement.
{"formula": "SiC", "space_group": "F-43m", "property": "a dopant's or impurity's charge states, levels and formation energy", "of": {"defect": "interstitial Au"}, "series": ["Guests between the atoms in SiC (F-43m)", "Au between the atoms in different crystals"], "results": {"r²SCAN": {"method": {"name": "r²SCAN supercell at one k-point, searched from several starting structures in PBEsol, corrected for its size, and set against HSE06's band edges, with the energies of the states that are stable or nearly so from a larger supercell of 144 atoms", "program": "VASP 6.6.1 for the supercells and the alignment of the band edges, and our DFT code for the host's permittivities, gap in HSE06 and competing phases, with our own scripts for the search, the relaxations and the size correction", "known_error": "As it's run here, against 10 measured levels of interstitials (all in Si or Ge), this method was 0.08 eV off on average, or 7% of the gap (18% at worst), where guessing mid-gap is 27% off. Any that it didn't find in the gap (2) count as at its edge. That passed our mark. As it's run here, against 33 measured levels of 4d and 5d metals on a site (21 in Si or Ge), this method was 0.18 eV off on average, or 14% of the gap (35% at worst), and mostly too high, where guessing mid-gap is 26% off. Any that it didn't find in the gap (5) count as at its edge. That passed our mark. The tests of the method as it's run here weren't blind: the calculation, and our rules for which values count, were refined after results on those cases had been seen, though nothing was fitted to them. Formation energies were checked only for 8 interstitial 3d metals in Si, and were 0.43 eV (16%) from measured ones on average, and mostly too low.", "formation_energies": "They are VASP's, all lowered by 0.04 eV, which is our DFT code's difference from it on single points at a charge of +1, each with its own elements. That is because VASP's PAW files here are lighter."}, "values": {"host_band_gap_in_HSE06_eV": 2.23, "stable_charges": [2, 1, 0], "further_charges_may_be_stable": true, "transition_levels": [{"charges": "+2/+1", "above_valence_band_eV": 0.8, "below_conduction_band_eV": 1.43}, {"charges": "+1/0", "rests_on": "a hydrogen-like model with r²SCAN's band mass", "above_valence_band_eV": 2.19, "below_conduction_band_eV": 0.04, "kind": "shallow donor"}], "formation_energy_with_fermi_level_at_valence_band_top_eV": {"+2": 7.45, "+1": 8.25, "0": 10.43, "-1": 13.22}, "formation_energy_with_fermi_level_in_mid_gap_eV": 9.36, "growth_for_these_energies": {"favours_the_defect": "most", "chemical_potentials_from_elements_at_0_K_eV": {"Au": 0.0}, "in_equilibrium_with": ["elemental Au"]}, "unpaired_electrons": {"+2": 1, "+1": 0}, "capture_of_a_carrier": {"charge_before": 2, "captures": "electron", "zero_phonon_line_eV": 1.43, "relaxation_energy_eV": 0.27, "mean_phonon_energy_meV": 77, "huang_rhys_factor": 3.5, "classical_barrier_to_nonradiative_capture_eV": 1.26, "emission_peak_if_radiative_eV": 1.16, "emission_width_at_300_K_eV": 0.36}}, "bader_charges": {"method": "Bader's partition of r²SCAN's density in our DFT code, on VASP's structures and spins, in units of e. They are usually much smaller than formal charges.", "by_the_cell's_charge": {"+3": {"guest": 0.06, "nearest_neighbours": [{"element": "Si", "count": 1, "mean_charge": 2.99, "in_the_perfect_crystal": 2.89}, {"element": "C", "count": 4, "mean_charge": -2.49, "in_the_perfect_crystal": -2.89}]}, "+2": {"guest": -0.06, "nearest_neighbours": [{"element": "Si", "count": 1, "mean_charge": 2.96, "in_the_perfect_crystal": 2.89}, {"element": "C", "count": 4, "mean_charge": -2.58, "in_the_perfect_crystal": -2.89}]}, "+1": {"guest": -0.2, "nearest_neighbours": [{"element": "Si", "count": 1, "mean_charge": 2.91, "in_the_perfect_crystal": 2.89}, {"element": "C", "count": 4, "mean_charge": -2.68, "in_the_perfect_crystal": -2.89}]}}}, "second_code": {"method": "Our DFT code repeated the stable states in r²SCAN as single points on VASP's structures and spins, with its own PAW files and its own energies of the elements. It then searched each for a lower electronic state, with the spin free and the atoms held. The structures, the band edges, any change in a larger supercell and any hydrogen-like estimate are taken from the first calculation, so those aren't checked.", "levels_above_valence_band": {"(+2/+1)": {"VASP_eV": 0.8, "dft_eV": 0.79, "difference_as_percent_of_the_gap": -0.2}}, "formation_energy_from_the_elements_in_mid_gap": {"VASP_eV": 9.4, "dft_eV": 9.36, "difference_as_percent": -0.4}, "search_by_charge": {"+3": "It found no state more than 0.05 eV lower.", "+2": "It found no state more than 0.05 eV lower.", "+1": "It found no state more than 0.05 eV lower."}}, "g0w0": {"method": "Our DFT code ran G₀W₀ from r²SCAN, without spin–orbit coupling, on the host's own cell, with a k-mesh of 6×6×6, and on the defect's closed shells, with the supercell's 72 sites and one k-point. A closed shell's quasiparticle gives the level with the atoms held, and our own code corrects that for the cell's size, taking its charge as a point. VASP's energy of the relaxation that follows is added where an electron leaves, and subtracted where one arrives. A level that takes several electrons at once is the mean of its steps. These levels weren't converged in the cell's size or checked against measurements, and a d or f level can depend strongly on the functional from which G₀W₀ starts.", "host's_gap_eV": 2.59, "levels": {"(+2/+1)": {"r²SCAN's_level_as_percent_of_HSE06's_gap": 36, "G₀W₀'s_level_above_its_valence_band_eV": 0.71, "as_percent_of_its_gap": 28, "steps": [{"from_charge": 1, "to_charge": 2, "G₀W₀'s_level_with_the_atoms_held_eV": 0.39, "r²SCAN's_relaxation_energy_eV": 0.28, "change_in_a_larger_supercell_eV": 0.05}]}}}}, "HSE06": {"method": {"name": "HSE06 supercell at one k-point, with the atoms relaxed from where r²SCAN left them after a search in PBEsol, and corrected for its size, with r²SCAN's changes of energy in a larger supercell of 144 atoms", "program": "Our DFT code, after the semilocal runs in VASP 6.6.1, with our own scripts for the search, the relaxations and the size correction", "known_error": "As it's run here, against 9 measured levels of interstitials (all in Si or Ge), this method was 0.13 eV off on average, or 12% of the gap (28% at worst), where guessing mid-gap is 26% off. Any that it didn't find in the gap (2) count as at its edge. That missed our pass mark, since it lacked over a fifth of the levels. It gave no value for 1 more. As it's run here, against 33 measured levels of 4d and 5d metals on a site (21 in Si or Ge), this method was 0.12 eV off on average, or 10% of the gap (32% at worst), and mostly too high, where guessing mid-gap is 26% off. Any that it didn't find in the gap (6) count as at its edge. That passed our mark. The tests of the method as it's run here weren't blind: the calculation, and our rules for which values count, were refined after results on those cases had been seen, though nothing was fitted to them."}, "values": {"host_band_gap_eV": 2.23, "stable_charges": [2, 1, 0], "transition_levels": [{"charges": "+2/+1", "above_valence_band_eV": 0.59, "below_conduction_band_eV": 1.64}, {"charges": "+1/0", "rests_on": "a hydrogen-like model with r²SCAN's band mass", "above_valence_band_eV": 2.19, "below_conduction_band_eV": 0.04, "kind": "shallow donor"}], "capture_of_a_carrier": {"charge_before": 2, "captures": "electron", "zero_phonon_line_eV": 1.64, "relaxation_energy_eV": 0.29, "mean_phonon_energy_meV": 80, "huang_rhys_factor": 3.6, "classical_barrier_to_nonradiative_capture_eV": 1.58, "emission_peak_if_radiative_eV": 1.35, "emission_width_at_300_K_eV": 0.37}}}, "DD-RSH-CAM": {"method": {"name": "DD-RSH-CAM supercell at one k-point, with the atoms relaxed from where r²SCAN left them after a search in PBEsol, and corrected for its size, with r²SCAN's changes of energy in a larger supercell of 144 atoms", "program": "Our DFT code, after the semilocal runs in VASP 6.6.1, with our own scripts for the search, the relaxations and the size correction", "known_error": "As it's run here, against 9 measured levels of interstitials (all in Si or Ge), this method was 0.23 eV off on average, or 20% of the gap (54% at worst), and mostly too high, where guessing mid-gap is 26% off. Any that it didn't find in the gap (2) count as at its edge. That missed our pass mark, since it lacked over a fifth of the levels. It gave no value for 1 more. As it's run here, against 31 measured levels of 4d and 5d metals on a site (21 in Si or Ge), this method was 0.17 eV off on average, or 13% of the gap (32% at worst), and mostly too high, where guessing mid-gap is 25% off. Any that it didn't find in the gap (6) count as at its edge. That passed our mark. It gave no value for 2 more. The tests of the method as it's run here weren't blind: the calculation, and our rules for which values count, were refined after results on those cases had been seen, though nothing was fitted to them."}, "values": {"host_band_gap_eV": 2.44, "stable_charges": [3, 2, 1, 0], "transition_levels": [{"charges": "+3/+2", "above_valence_band_eV": 0.06, "below_conduction_band_eV": 2.39}, {"charges": "+2/+1", "above_valence_band_eV": 0.78, "below_conduction_band_eV": 1.67}, {"charges": "+1/0", "rests_on": "a hydrogen-like model with r²SCAN's band mass", "above_valence_band_eV": 2.4, "below_conduction_band_eV": 0.04, "kind": "shallow donor"}], "capture_of_a_carrier": {"charge_before": 2, "captures": "electron", "zero_phonon_line_eV": 1.67, "relaxation_energy_eV": 0.29, "mean_phonon_energy_meV": 79, "huang_rhys_factor": 3.7, "classical_barrier_to_nonradiative_capture_eV": 1.62, "emission_peak_if_radiative_eV": 1.38, "emission_width_at_300_K_eV": 0.37}}}}, "agreement": "The functionals r²SCAN, HSE06 and DD-RSH-CAM agree that this defect can turn positive (a donor level), but not on its charges: in r²SCAN and HSE06 it is stable at a charge of +2, +1 and 0; in DD-RSH-CAM at +3, +2, +1 and 0. A level counts here however deep it is, and needn't dope the crystal. In r²SCAN a state at a disputed charge isn't counted, so that difference may not be real. Further charges may be stable in r²SCAN. Of the levels that can be compared, (+2/+1) differs most: r²SCAN, HSE06 and DD-RSH-CAM put it 36%, 26% and 32% of the way up their gaps, and differ by 10% of the gap. These results aren't independent: the hybrids start from r²SCAN's structures and spins, or from each other's, and try no other charge, and r²SCAN takes HSE06's band edges.", "formation_energy_from_the_elements_in_mid_gap": {"about": "The guest comes from its element at 0 K, and any atom that it replaces returns to its own, so no compound limits their chemical potentials. The Fermi level is in the middle of HSE06's gap, and each method has its own lowest charge there. The elements have r²SCAN's structures and magnetic orders in each method, but for weak moments and moves worth under 0.05 eV, and any change that r²SCAN found in a larger supercell is added in each. Unless it's noted otherwise, the r²SCAN and rev-vdW-DF2 values are VASP's, shifted by our DFT code's difference from it on single points in r²SCAN. The HSE06 value comes from the same code and supercells as its levels, with no dispersion forces. The rev-vdW-DF2 value comes from single points in VASP on r²SCAN's structures and spins, at each charge within 0.5 eV of the lowest in r²SCAN. HSE06's and rev-vdW-DF2's formation energies haven't been checked against measurements.", "r²SCAN": {"program": "VASP, shifted towards our DFT code", "charge": 1, "energy_eV": 9.36}, "HSE06": {"program": "our DFT code", "charge": 1, "energy_eV": 9.29, "by_charge_with_fermi_level_at_valence_band_top_eV": {"+2": 7.59, "+1": 8.18}}, "rev-vdW-DF2": {"program": "VASP, shifted towards our DFT code", "charge": 1, "energy_eV": 9.21}, "agreement": {"on_the_sign": "they agree", "spread_eV": 0.15, "spread_as_percent_of_the_mean_size": 2}}, "explaining_quantities": {"about": "These are for the first supercell, and the charges that came out stable, except those whose energy is only an estimate. Each functional relaxes from the last one's structure, and stops once it's predicted to gain under 8 meV more (16 in r²SCAN, after its first step), so distances may be a few hundredths of an Å off its own minimum, or still the last one's. One k-point can split bonds that should be equal, by as much as 6% for a soft centre in a narrow gap, and so a splitting of that size doesn't show a real distortion. A guest's move off its site may be false too. Orbitals are Kohn–Sham ones at the supercell's one k-point, which misses the band edges, and count from that functional's own valence-band top with no correction for the cell's charge, so they aren't transition levels. The nearest atoms needn't all be bonded.", "host_band_edges_on_r²SCAN's_structure_with_the_mean_potentials_aligned": {"r²SCAN": {"valence_band_top_eV": 0.0, "conduction_band_bottom_eV": 1.72}, "HSE06": {"valence_band_top_eV": -0.49, "conduction_band_bottom_eV": 1.74}}, "host_static_permittivity_in_r²SCAN_principal_values": [9.9, 9.9, 9.9], "r²SCAN": {"moments_and_shares": "within VASP's atomic spheres", "by_charge": {"+3": {"is_settled": false, "nearest_atoms_Å": {"C": [2.06, 2.08, 2.31, 2.35], "Si": [2.34]}, "largest_move_of_a_host_atom_Å": 2.07, "the_cell's_moment_μB": 0, "highest_filled_orbital": {"eV": 0.08, "percent_on_the_guest": 34}, "lowest_empty_orbital": {"eV": 0.54, "percent_on_the_guest": 27}}, "+2": {"nearest_atoms_Å": {"C": [2.06, 2.08, 2.36, 2.38], "Si": [2.3]}, "largest_move_of_a_host_atom_Å": 2.01, "the_cell's_moment_μB": 1, "moment_on_the_guest_μB": 0.13, "highest_filled_orbital": {"eV": 0.36, "percent_on_the_guest": 24}, "lowest_empty_orbital": {"eV": 0.92, "percent_on_the_guest": 28}}, "+1": {"nearest_atoms_Å": {"C": [2.06, 2.06, 2.43, 2.43], "Si": [2.26]}, "largest_move_of_a_host_atom_Å": 1.91, "the_cell's_moment_μB": 0, "highest_filled_orbital": {"eV": 0.68, "percent_on_the_guest": 26}, "lowest_empty_orbital": {"eV": 2.45, "percent_on_the_guest": 9}}}}, "HSE06": {"moments_and_shares": "Hirshfeld's and Voronoi's, in our DFT code", "by_charge": {"+2": {"nearest_atoms_Å": {"C": [2.05, 2.07, 2.35, 2.36], "Si": [2.3]}, "largest_move_of_a_host_atom_Å": 2.01, "the_cell's_moment_μB": 1, "moment_on_the_guest_μB": 0.18, "highest_filled_orbital": {"eV": 0.38, "percent_on_the_guest": 14}, "lowest_empty_orbital": {"eV": 1.46, "percent_on_the_guest": 16}}, "+1": {"nearest_atoms_Å": {"C": [2.05, 2.05, 2.42, 2.42], "Si": [2.26]}, "largest_move_of_a_host_atom_Å": 1.92, "the_cell's_moment_μB": 0, "highest_filled_orbital": {"eV": 0.72, "percent_on_the_guest": 14}, "lowest_empty_orbital": {"eV": 2.99, "percent_on_the_guest": 2}}}}, "DD-RSH-CAM": {"moments_and_shares": "Hirshfeld's and Voronoi's, in our DFT code", "by_charge": {"+3": {"nearest_atoms_Å": {"C": [2.06, 2.07, 2.3, 2.35], "Si": [2.34]}, "largest_move_of_a_host_atom_Å": 2.07, "the_cell's_moment_μB": 0, "highest_filled_orbital": {"eV": 0.03, "percent_on_the_guest": 18}, "lowest_empty_orbital": {"eV": 1.39, "percent_on_the_guest": 15}}, "+2": {"nearest_atoms_Å": {"C": [2.06, 2.08, 2.36, 2.37], "Si": [2.31]}, "largest_move_of_a_host_atom_Å": 2.01, "the_cell's_moment_μB": 1, "moment_on_the_guest_μB": 0.17, "highest_filled_orbital": {"eV": 0.4, "percent_on_the_guest": 13}, "lowest_empty_orbital": {"eV": 1.8, "percent_on_the_guest": 15}}, "+1": {"nearest_atoms_Å": {"C": [2.05, 2.06, 2.42, 2.43], "Si": [2.27]}, "largest_move_of_a_host_atom_Å": 1.92, "the_cell's_moment_μB": 0, "highest_filled_orbital": {"eV": 0.76, "percent_on_the_guest": 14}, "lowest_empty_orbital": {"eV": 3.22, "percent_on_the_guest": 2}}}}}, "structure": {"host": {"relaxed_in": "r²SCAN", "relaxed_by": "our DFT code", "cell": {"a": 4.357}, "sites": [["Si", "4a", 0, 0, 0], ["C", "4c", 0.25, 0.25, 0.25]], "starting_structure": "a measured one from the Crystallography Open Database"}, "defect_in_r²SCAN": {"supercell_vectors_Å": [[0.0, -4.357, 8.713], [8.713, 0.0, 4.357], [-4.357, 8.713, 0.0]], "the_16_nearest_atoms_from_the_guest_by_charge_Å": {"+3, not settled": [["C", 1.26, 1.08, 1.21], ["C", -1.23, 1.06, -1.29], ["C", -1.2, -1.6, 1.15], ["Si", 0.0, -2.34, -0.04], ["C", 1.2, -1.6, -1.24], ["Si", -2.19, 1.96, -0.02], ["Si", 0.0, 1.99, 2.17], ["Si", 2.23, 1.97, -0.05], ["Si", 0.03, 1.97, -2.26], ["Si", -2.17, -0.27, 2.14], ["Si", 2.2, -0.27, 2.15], ["Si", 2.18, -0.28, -2.21], ["Si", -2.18, -0.28, -2.22], ["C", -1.09, 3.05, 1.05], ["C", 1.12, 3.01, -1.14], ["Si", -0.03, -2.49, 2.35]], "+2": [["C", 1.28, 1.03, 1.26], ["C", -1.27, 1.01, -1.3], ["Si", -0.01, -2.3, -0.02], ["C", -1.22, -1.63, 1.19], ["C", 1.2, -1.63, -1.24], ["Si", -2.2, 1.92, -0.02], ["Si", 0.01, 1.95, 2.18], ["Si", 2.21, 1.93, -0.01], ["Si", 0.0, 1.93, -2.23], ["Si", -2.18, -0.3, 2.15], ["Si", 2.17, -0.3, -2.2], ["Si", 2.19, -0.28, 2.18], ["Si", -2.2, -0.29, -2.21], ["C", 1.11, 2.98, -1.12], ["C", -1.1, 3.01, 1.06], ["Si", -0.05, -2.51, 2.37]], "+1": [["C", 1.3, 0.94, 1.29], ["C", -1.29, 0.93, -1.31], ["Si", 0.0, -2.26, -0.01], ["C", -1.24, -1.69, 1.23], ["C", 1.23, -1.69, -1.24], ["Si", -2.19, 1.86, -0.03], ["Si", 0.04, 1.88, 2.18], ["Si", 2.2, 1.86, 0.02], ["Si", -0.02, 1.86, -2.21], ["Si", -2.17, -0.34, 2.17], ["Si", 2.17, -0.35, -2.18], ["Si", 2.21, -0.33, 2.2], ["Si", -2.21, -0.33, -2.21], ["C", 1.11, 2.91, -1.11], ["C", -1.09, 2.95, 1.07], ["C", -1.06, 0.76, 3.23]]}}}, "notes": {"on all the methods": ["Charges from +3 to −1 were calculated, in a supercell of 72 atoms whose images lie 9.7 Å apart. There, at one mean-value k-point, away from Γ, VASP relaxed 90 defect structures with PBEsol, and then, with r²SCAN, the best at each charge that the defect held. A relaxation stops, often at its first step in the second functional, once it is predicted to gain under 4 meV more in the first or 8 meV in the second (16 after its first step), and that gain is counted. One that runs out of steps may have up to 50 meV left. The size correction (after Kumagai and Oba) uses a static permittivity of 9.9. Of the structures in PBEsol, 52 began from random places, at charges of +3, +2, +1, 0 and −1. Where PBEsol left other forms near the best there, the lowest few were relaxed in r²SCAN too. Last, seven in PBEsol began from the best structure of a nearby charge, which led to a lower state at a charge of +3 and +2. That stage, with its finds carried to nearby charges, lowered the first supercell's own state by 1.23 eV at +3, 1.33 eV at +2, 0.98 eV at +1, 0.05 eV at 0 and 0.09 eV at −1.", "Only its likeliest places and some random ones were calculated, so a lower one may have been missed.", "A guest that takes a host atom's site, and leaves that atom between the others, can count as this defect too, but the search often misses such forms. The values aren't compared with those of the two as separate defects, which may cost less.", "Only the nearest neighbours are listed, so longer bonds may be left out.", "Every value leaves out spin–orbit coupling, which in r²SCAN hardly changes the host's gap. It is strong in the 5d shell of Au, so any level or spin that involves that shell is less sure.", "The host was relaxed with its symmetry kept. On a coarser k-mesh that both codes took, VASP's gap with the supercell's PAW files differs from our DFT code's in HSE06 by +0.004 eV (+0.2%), and in DD-RSH-CAM by +0.025 eV (+1.0%).", "DD-RSH-CAM's share of exact exchange comes from the electronic permittivity in r²SCAN, and wasn't made self-consistent. Fitted to the screening in the random-phase approximation on r²SCAN's bands, its inverse range is 1.45 Å⁻¹.", "The search can still miss a lower structure. In 91 settled defects of a random sample, twelve further random starting structures at each charge that they held lowered the least energy at some Fermi level by over 0.1 eV in 11, in r²SCAN's first supercell. The median of those falls was 0.4 eV (17% of the gap), and the largest 1.9 eV. Counting unstable charges too, 27 of 424 states fell by over 0.1 eV. This record's values include no such further random structures.", "At a charge of 0 and −1, the search's last stage replaced its earlier state, for a gain of under 0.5 eV. That earlier state could still be the lower in a larger supercell or a hybrid.", "To scale any error here, 0.1 eV is 4.5% of this crystal's gap in HSE06. The tests and other runs of ours that the methods' notes cite mostly used earlier builds of the programs."], "on r²SCAN": ["Aligned by the mean electrostatic potential, HSE06's valence-band top lies 0.49 eV below r²SCAN's, and its conduction-band bottom 0.01 eV above r²SCAN's, whose gap is 1.72 eV with the supercell's settings. Unless it is said below, a deep level stays put while those edges move, so its depth changes by that edge's shift.", "With r²SCAN, VASP also relaxed the states that are stable or nearly so in a larger supercell, of 144 atoms whose images lie 12.7 Å apart, and corrected them likewise. That changed their energies by +0.03 eV at +3, +0.11 eV at +2 and +0.16 eV at +1. The results include those changes, while the structures and the relaxation that follows a capture are the first cell's. Any other charge takes the change of the nearest one that was repeated. Counting from the valence-band top, the first cell alone gave (+3/+2) at 0.04 eV; (+2/+1) at 0.75 eV; (+1/0) shallow, about 0.041 eV from the conduction-band bottom by a hydrogen-like model. Not all of that is settled. A still larger cell might move the formation energy by up to as much again, either way.", "The level (+1/0) is shallow: no deeper state of its electron was found by a search that began in PBEsol, and a hydrogen-like model with a calculated band mass of 0.29 free-electron masses binds it by roughly 0.041 eV. No negative state was found to be stable in the gap (though the crossing (+1/−1) lies only 0.26 eV inside the conduction band). It isn't clear whether one of its orbitals shifts with a band edge from r²SCAN to HSE06, which leaves its level (+3/+2) unsettled.", "At a charge of +3, it has 4 C at 2.06 to 2.35 Å and 1 Si at 2.34 Å, and one Si atom has moved 2.1 Å away from it. At a charge of +2, with one unpaired electron and 63% of the atoms' spin on two C and one Au, it has 4 C at 2.06 to 2.38 Å and 1 Si at 2.30 Å, and one Si atom has moved 2.0 Å away from it. At a charge of +1, it has 4 C at 2.06 to 2.43 Å and 1 Si at 2.26 Å, and one Si atom has moved 1.9 Å away from it.", "At a charge of −1 it or the atoms near it can rearrange, but the best such structure that was found misses being stable by 0.56 eV where it comes nearest: it has 2 C at 1.96 to 2.02 Å and 1 Si at 2.14 Å, and one Si atom has moved 1.1 Å away from it.", "At a charge of +2 the defect can capture an electron from the conduction-band bottom, which frees 1.43 eV. The atoms then move, by 1.0 amu^½ Å in mass-weighted distance, and give 0.27 eV to phonons, so the emission peaks at 1.16 eV. Of that relaxation, 0.10 eV is the correction for the cell's size, mostly for the ions' polarisation beyond it. The motion and its forces are only those within the cell. By the forces that set off that motion, the phonons' mean energy is 77 meV, and so the Huang–Rhys factor is 3.5. That makes the band 0.34 eV wide at half its height in the cold, and 0.36 eV at 300 K. The two states' parabolas cross 1.3 eV up, which is the classical barrier to capture without light. Any error in HSE06's gap passes into these energies. Stiff modes rule the phonons' mean energy, so the Huang–Rhys factor is a lower bound. This isn't the light of a transition within Au's own d or f shells, which wasn't calculated. In our tests of an earlier version of this method in GaN, emission peaks were 0.15 to 0.9 eV too low, or 4 to 26% of its gap.", "Where Au has a partly filled d or f shell, its levels are less sure, since r²SCAN misplaces such a shell. The spin isn't settled, since in the first supercell, with two unpaired electrons the charge of +3 lies only about 0.02 eV higher than with none. No search was made for a distortion that traps its electron on the host's atoms, and one so light is taken to stay free.", "The energy at a charge of +3 turns on whether one of its orbitals shifts with a band edge from r²SCAN to HSE06, so neither that nor its levels are settled. Whether a charge more positive than +2 is stable isn't known, since that turns on an energy that this method can't give.", "These numbers aren't settled, and are only for information. With the Fermi level at the valence-band top, the formation energy came out at 7.33 eV at a charge of +3. Counted from the valence-band top, the runs put the level (+3/+2) at 0.13 eV.", "The chemical potentials rest on energies at 0 K in r²SCAN, by our DFT code, of the elements, the host and any competing phases, each relaxed within its symmetry and searched for lower magnetic states in small cells. Those phases were picked from lists of known and predicted crystals by earlier calculations and learned potentials' estimates, so one may have been missed. Unmeasured cells that seem to be only the host with a little of the guest weren't counted.", "At a charge of +3, +2 and +1 it has in effect taken one Si's site in the first supercell, so the atom without a site is the host's."], "on HSE06": ["Our DFT code then relaxed the perfect cell and six of the defect's structures in HSE06, on the same lattice. The perfect cell's atoms hardly moved. The valence-band top is the perfect cell's highest level, moved by HSE06's step from its k-point to the true top, and the gap of 2.2 eV is HSE06's by our DFT code.", "At each structure's end our DFT code searched for a lower electronic state, with the net spin free. The atoms were held in that search, so it can miss a state that is lower only once they have moved. For the states that count it found none more than 0.03 eV lower.", "With r²SCAN, VASP also relaxed the states that are stable or nearly so in a larger supercell, of 144 atoms whose images lie 12.7 Å apart, and corrected them likewise. That changed their energies by +0.03 eV at +3, +0.11 eV at +2 and +0.16 eV at +1. HSE06 wasn't run in that cell, and its energies at those charges are given the same changes. Any other charge takes the change of the nearest one that was repeated.", "As the Fermi level rises through the gap, the defect's charge goes from +2 to +1, then 0. (+2/+1) lies 0.59 eV above the valence-band top and 1.64 eV below the conduction-band bottom. (+1/0) is shallow: no deeper state of its electron was found, and a hydrogen-like model with a calculated band mass of 0.29 free-electron masses binds it by roughly 0.041 eV. No negative state was found to be stable in the gap (though the crossing (+1/−1) lies only 0.22 eV inside the conduction band).", "Counting from the valence-band top, the study from r²SCAN's energies, in the same gap, has (+3/+2) at 0.13 eV; (+2/+1) at 0.79 eV; (+1/0) shallow, about 0.041 eV from the conduction-band bottom by a hydrogen-like model. Not all of that study's levels are settled.", "At a charge of +2, with one unpaired electron and 53% of the atoms' spin on two C and one Au, it has 4 C at 2.05 to 2.36 Å and 1 Si at 2.30 Å, and one Si atom has moved 2.0 Å away from it. At a charge of +1, it has 4 C at 2.05 to 2.42 Å and 1 Si at 2.26 Å, and one Si atom has moved 1.9 Å away from it.", "At a charge of −1 it can rearrange, but the best such structure that was found misses being stable by 0.48 eV where it comes nearest: it has 2 C at 1.96 to 2.01 Å and 1 Si at 2.14 Å, and one Si atom has moved 1.1 Å away from it.", "The defect's own relaxation in HSE06 gained 0.01 eV at +3, 0.01 eV at +2, 0.01 eV at +1, 0.03 eV at 0 and 0.01 eV at −1.", "At a charge of +2 the defect can capture an electron from the conduction-band bottom, which frees 1.64 eV. The atoms then move, by 1.1 amu^½ Å in mass-weighted distance, and give 0.29 eV to phonons, so the emission peaks at 1.35 eV. Of that relaxation, 0.11 eV is the correction for the cell's size, mostly for the ions' polarisation beyond it. The motion and its forces are only those within the cell. By the forces that set off that motion, the phonons' mean energy is 80 meV, and so the Huang–Rhys factor is 3.6. That makes the band 0.36 eV wide at half its height in the cold, and 0.37 eV at 300 K. The two states' parabolas cross 1.6 eV up, which is the classical barrier to capture without light. Any error in HSE06's gap passes into these energies. Stiff modes rule the phonons' mean energy, so the Huang–Rhys factor is a lower bound. This isn't the light of a transition within Au's own d or f shells, which wasn't calculated. This hybrid's light, as it's calculated here, wasn't checked against measurement.", "Where Au has a partly filled d or f shell, its levels are less sure, since its starting structures and spins come from semilocal functionals, and a hybrid too can misplace such a shell. No search was made for a distortion that traps its electron on the host's atoms, and one so light is taken to stay free.", "A shallow level's depth isn't the hybrid's own, since the model takes the mass and permittivity that the study in r²SCAN used.", "At a charge of +2 and +1 it has in effect taken one Si's site in the first supercell, so the atom without a site is the host's."], "on DD-RSH-CAM": ["Our DFT code then relaxed the perfect cell and six of the defect's structures in DD-RSH-CAM, on the same lattice. The perfect cell's atoms hardly moved. The valence-band top is the perfect cell's highest level, moved by DD-RSH-CAM's step from its k-point to the true top, and the gap of 2.4 eV is DD-RSH-CAM's by our DFT code. DD-RSH-CAM's share of exact exchange falls from 100% at short range to 15% at long range, which is the inverse of the crystal's electronic permittivity, and is half way between at 0.3 Å.", "At each structure's end our DFT code searched for a lower electronic state, with the net spin free. The atoms were held in that search, so it can miss a state that is lower only once they have moved. For the states that count it found none more than 0.03 eV lower.", "With r²SCAN, VASP also relaxed the states that are stable or nearly so in a larger supercell, of 144 atoms whose images lie 12.7 Å apart, and corrected them likewise. That changed their energies by +0.03 eV at +3, +0.11 eV at +2 and +0.16 eV at +1. DD-RSH-CAM wasn't run in that cell, and its energies at those charges are given the same changes. Any other charge takes the change of the nearest one that was repeated.", "As the Fermi level rises through the gap, the defect's charge goes from +3 to +2, then +1, then 0. (+3/+2) lies 0.06 eV above the valence-band top and 2.39 eV below the conduction-band bottom. (+2/+1) lies 0.78 eV above the valence-band top and 1.67 eV below the conduction-band bottom. (+1/0) is shallow: no deeper state of its electron was found, and a hydrogen-like model with a calculated band mass of 0.29 free-electron masses binds it by roughly 0.041 eV. No negative state was found to be stable in the gap (though the crossing (+1/−1) lies only 0.11 eV inside the conduction band).", "Counting from the valence-band top, the study from r²SCAN's energies, in HSE06's gap of 2.2 eV, has (+3/+2) at 0.13 eV; (+2/+1) at 0.79 eV; (+1/0) shallow, about 0.041 eV from the conduction-band bottom by a hydrogen-like model. That puts (+3/+2) 2.10 eV and (+2/+1) 1.43 eV below HSE06's conduction-band bottom. Not all of that study's levels are settled.", "At a charge of +3, it has 4 C at 2.06 to 2.35 Å and 1 Si at 2.34 Å, and one Si atom has moved 2.1 Å away from it. At a charge of +2, with one unpaired electron and 54% of the atoms' spin on two C and one Au, it has 4 C at 2.06 to 2.37 Å and 1 Si at 2.31 Å, and one Si atom has moved 2.0 Å away from it. At a charge of +1, it has 4 C at 2.05 to 2.43 Å and 1 Si at 2.27 Å, and one Si atom has moved 1.9 Å away from it.", "At a charge of −1 it can rearrange, but the best such structure that was found misses being stable by 0.26 eV where it comes nearest: it has 2 C at 1.96 to 2.01 Å and 1 Si at 2.14 Å, and one Si atom has moved 1.1 Å away from it.", "The defect's own relaxation in DD-RSH-CAM gained 0.01 eV at +3, 0.01 eV at +2, 0.01 eV at +1, 0.02 eV at 0 and 0.01 eV at −1.", "At a charge of +2 the defect can capture an electron from the conduction-band bottom, which frees 1.67 eV. The atoms then move, by 1.0 amu^½ Å in mass-weighted distance, and give 0.29 eV to phonons, so the emission peaks at 1.38 eV. Of that relaxation, 0.11 eV is the correction for the cell's size, mostly for the ions' polarisation beyond it. The motion and its forces are only those within the cell. By the forces that set off that motion, the phonons' mean energy is 79 meV, and so the Huang–Rhys factor is 3.7. That makes the band 0.36 eV wide at half its height in the cold, and 0.37 eV at 300 K. The two states' parabolas cross 1.6 eV up, which is the classical barrier to capture without light. Any error in DD-RSH-CAM's gap passes into these energies. Stiff modes rule the phonons' mean energy, so the Huang–Rhys factor is a lower bound. This isn't the light of a transition within Au's own d or f shells, which wasn't calculated. This hybrid's light, as it's calculated here, wasn't checked against measurement.", "Where Au has a partly filled d or f shell, its levels are less sure, since its starting structures and spins come from semilocal functionals, and a hybrid too can misplace such a shell. That near the valence-band top, and at so high a charge, (+3/+2) may not lie in the gap at all, given the error of the correction for the cell's size. No search was made for a distortion that traps its electron on the host's atoms, and one so light is taken to stay free.", "A shallow level's depth isn't the hybrid's own, since the model takes the mass and permittivity that the study in r²SCAN used.", "At a charge of +3, +2 and +1 it has in effect taken one Si's site in the first supercell, so the atom without a site is the host's."]}, "run_times": ["HSE06 single point, with a search for lower states, in our DFT code, 2 runs (72 to 73 atoms): 85 to 103 s each on 8 vCPUs (AMD EPYC, Intel Xeon).", "HSE06 relaxation, with a search for lower states, in our DFT code, 4 runs (72 to 73 atoms): 34 to 454 s each on 8 vCPUs (AMD EPYC).", "HSE06 band edges of the host in our DFT code (2 atoms): 5 s on 16 vCPUs (AMD EPYC).", "HSE06 relaxation, with a search for lower states, in our DFT code, 3 runs (73 atoms): 13 to 17 s each on one H200.", "DD-RSH-CAM single point, with a search for lower states, in our DFT code, 2 runs (72 to 73 atoms): 107 to 175 s each on 8 vCPUs (AMD EPYC, Intel Xeon).", "DD-RSH-CAM relaxation, with a search for lower states, in our DFT code, 4 runs (72 to 73 atoms): 48 to 1,431 s each on 8 vCPUs (AMD EPYC, Intel Xeon).", "DD-RSH-CAM band edges of the host in our DFT code (2 atoms): 7 s on 16 vCPUs (AMD EPYC).", "DD-RSH-CAM relaxation, with a search for lower states, in our DFT code, 3 runs (73 atoms): 26 to 41 s each on one H200.", "HSE06 single point of a reference in our DFT code (1 atoms): 13 s on 8 vCPUs (AMD EPYC).", "r²SCAN single point, with a search for lower states, in our DFT code, 4 runs (72 to 73 atoms): 24 to 149 s each on 8 vCPUs (AMD EPYC, Intel Xeon).", "r²SCAN single point of a reference in our DFT code (1 atoms): 3 s on 8 vCPUs (AMD EPYC).", "G₀W₀ of the host in our DFT code (2 atoms): 6 s on 16 vCPUs (AMD EPYC).", "G₀W₀ of a doped supercell in our DFT code (73 atoms): 28 s on 16 vCPUs (AMD EPYC)."]}